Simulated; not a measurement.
{"formula": "KLiYF5", "space_group": "P2_1/c", "property": "point defect", "of": {"defect": "Y on Li's site"}, "method": {"name": "HSE06 supercell at one k-point, with the atoms held where r²SCAN left them after a search in PBEsol, and corrected for its size", "program": "VASP 6.6.1, with our DFT code for the band gap and the permittivities, and pydefect 0.10.1 for the correction"}, "notes": ["Charges from +2 to −4 were calculated, in a supercell of 96 atoms whose images lie 10.6 Å apart. There, at one mean-value k-point, away from Γ, VASP relaxed 29 defect structures with PBEsol, and then, with r²SCAN, the best at each charge that the defect held. A relaxation stops, often at its first step in the second functional, once it is predicted to gain under 4 meV more in the first or 8 meV in the second, and that gain is counted. One that runs out of steps may have up to 50 meV left. The size correction (after Kumagai and Oba) uses a static permittivity of 6.5 to 6.7 by axis.", "VASP then ran HSE06 on six of the defect's structures and on the perfect cell, with the atoms held. Those are the states that were stable in r²SCAN or might become so, and the hybrid hasn't tested any other charge. The valence-band top is the perfect cell's highest level, moved by r²SCAN's step from its k-point to the true top, and the gap of 9.6 eV is HSE06's by our DFT code.", "This Y has its usual valence at a charge of +2, so at −3 the last electrons may be trapped on the host's atoms beside it. Only the nearest neighbours are listed, so longer bonds may be left out.", "The remaining notes are on the crystal's structure and ground state.", "The gap of a halide in r²SCAN is typically 25 to 35% too narrow, by our tests."], "caution": "Some of these results are doubtful; see the notes after them.", "structure": {"cell": {"a": 6.447, "b": 11.697, "c": 6.269, "beta": 113.58}, "sites": [["K", "4e", 0.0551, 0.1508, 0.0408], ["Li", "4e", 0.4394, 0.745, 0.5391], ["Y", "4e", 0.3176, 0.5026, 0.18], ["F", "4e", 0.044, 0.5095, 0.8249], ["F", "4e", 0.276, 0.6966, 0.2218], ["F", "4e", 0.2908, 0.175, 0.7834], ["F", "4e", 0.3345, 0.5331, 0.549], ["F", "4e", 0.4619, 0.1058, 0.4627]], "relaxed_in": "r²SCAN", "starting_structure": "a measured one from the Crystallography Open Database"}, "values": {"host_band_gap_eV": 9.56, "stable_charges": null, "transition_levels": [{"charges": "+2/+1", "above_valence_band_eV": 7.37, "below_conduction_band_eV": 2.19}, {"charges": "+1/0", "above_valence_band_eV": 7.97, "below_conduction_band_eV": 1.59}, {"charges": "0/-1", "above_valence_band_eV": 8.91, "below_conduction_band_eV": 0.66}, {"charges": "-1/-3", "above_valence_band_eV": null, "below_conduction_band_eV": null}]}, "ground_state": {"method": "r²SCAN", "program": "our DFT code", "energy_above_hull_meV_per_atom": 0, "magnetic_order": "none"}, "notes_on_the_results": {"notes": ["The study in r²SCAN has these doubts. At a charge of −3, but for the move of the conduction-band bottom to HSE06's, electrons are bound hardly more deeply than in the perfect crystal, if at all, and may lie on the host. So that charge isn't counted. The closed shell at a charge of −2 came out unstable beside a stable open one, from whose structure it wasn't started. So a lower form or spin of it may have been missed, and its energy and levels aren't settled. Whether a charge more negative than −2 is stable isn't known, since that turns on an energy that this method can't give. The hybrid ran only on its structures, so a level beside a charge of −2 and −3 isn't settled here either.", "As the Fermi level rises through the gap, the defect's charge seems to go from +2 to +1, then 0, then −1, then −3. (+2/+1) lies 7.37 eV above the valence-band top and 2.19 eV below the conduction-band bottom. (+1/0) lies 7.97 eV above the valence-band top and 1.59 eV below the conduction-band bottom. (0/−1) lies 8.91 eV above the valence-band top and 0.66 eV below the conduction-band bottom. (−1/−3) isn't settled, and came out 9.35 eV above the valence-band top and 0.22 eV below the conduction-band bottom. It takes more than one electron at once (negative U), and there the charge −2 lies 0.16 eV higher.", "Counting from the valence-band top, the study from r²SCAN's energies, in the same gap, has (+2/+1) at 7.22 eV; (+1/0) at 7.95 eV; (0/−1) at 8.76 eV; (−1/−3) at 9.25 eV. Not all of that study's levels are settled.", "At a charge of +2, it has 6 F at 2.13 to 2.27 Å, where Li had 4 F at 1.84 to 1.96 Å, and lies 0.3 Å off the site, and one F atom has moved 0.8 Å towards the defect's site. At a charge of +1, with one unpaired electron and 83% of the atoms' spin on two Y, it has 6 F at 2.17 to 2.34 Å, where Li had 4 F at 1.84 to 1.96 Å, and lies 0.4 Å off the site. At a charge of 0, it has 5 F at 2.13 to 2.26 Å, where Li had 4 F at 1.84 to 1.96 Å, and lies 0.3 Å off the site, and one F atom has moved 1.8 Å off its site. At a charge of −1, with one unpaired electron and 68% of the atoms' spin on two Y, it has 5 F at 2.15 to 2.36 Å, where Li had 4 F at 1.84 to 1.96 Å, and one F atom has moved 1.8 Å off its site. At a charge of −3, with one unpaired electron and 69% of the atoms' spin on two Y, it has 4 F at 2.21 to 2.39 Å, where Li had 4 F at 1.84 to 1.96 Å, and one F atom has moved 2.0 Å off its site.", "That near the conduction-band bottom, and at so high a charge, (−1/−3) may not lie in the gap at all, given the error of the correction for the cell's size.", "In the study in r²SCAN, the last electron at a charge of −1 is bound hardly more deeply, if at all, than one that traps itself in the perfect crystal, which gains 0.84 eV with its self-interaction avoided. So it may belong or pass to the host, and that charge may not be stable. HSE06 often makes so wide a gap too narrow, by a few tenths of an eV or, in the widest, by over 2 eV, so levels may lie further from one edge or both than is given, and one just inside the true gap may be missed."], "on_the_method": {"known_error": "This sort of defect wasn't checked systematically, but donors' levels deeper than 0.1 eV were 0.3 eV from measured ones on average, and anion vacancies' 0.5 eV."}}, "run_times": {"this_property": ["Our DFT code, r²SCAN single point (32 atoms, 24 k-points): 24 s on 4 vCPUs (Intel Xeon).", "Our DFT code, HSE06 single point with band energies (32 atoms, 12 k-points, bands at 3 k-points): 2.0 min on 16 vCPUs (Intel Xeon).", "Our DFT code, r²SCAN single point with band energies (32 atoms, 48 k-points, bands at 4 k-points): 14 s on 16 vCPUs (Intel Xeon).", "Our DFT code, r²SCAN DFPT Γ-point phonons, permittivity and Born charges with their ground state (32 atoms, 24 k-points, further k-points of its own for the field's response): 87 s on 16 vCPUs (AMD EPYC).", "pydefect, finite-size charge corrections, 38 runs: 2 to 4 s each on 4 vCPUs (AMD EPYC), summing to 94 s.", "Its runs, timed or not, include those on the perfect crystal, and the semilocal search for the defect's structures."]}}